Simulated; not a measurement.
{"formula": "Cu3InTiTe4", "space_group": "P2_1/m", "property": "relaxed structure and formation energy", "method": {"name": "r²SCAN+rVV10", "program": "dft"}, "notes": ["The values with spin–orbit coupling rest on a further run, with no atom moved. All the others leave it out.", "The hull is built from a list of measured and predicted phases of these elements, in the same method. Most of those were relaxed by a learned potential and then loosely by DFT, which in a few left the potential's cell as it was.", "In our tests the cohesive energies of 22 transition metals missed by 0.4 eV per atom on average, and a compound carries its elements' errors in proportion.", "A label such as Cu1 counts that element's sites, in the structure's order.", "Our list of phases has no other structure of this formula, so none was compared.", "r²SCAN+rVV10 puts Cu's and Ag's filled d levels too high, so such a compound's gap is typically 0.6 to 1.1 eV too narrow, and can close."], "caution": "Some of these results are doubtful; see the notes after them.", "structure": {"cell": {"a": 5.996, "b": 8.028, "c": 10.126, "beta": 105.12}, "sites": [["Cu", "2e", 0.1653, 0.25, 0.3146], ["Cu", "4f", 0.2123, 0.009, 0.4991], ["In", "2e", 0.7214, 0.25, 0.9084], ["Ti", "2e", 0.6513, 0.25, 0.2905], ["Te", "2e", 0.2944, 0.25, 0.0847], ["Te", "2e", 0.5326, 0.25, 0.5273], ["Te", "4f", 0.1049, 0.0146, 0.7305]], "relaxed_in": "r²SCAN+rVV10", "before_relaxation": {"source": "a calculated one from the Open Quantum Materials Database", "space_group": "P2_1/m", "cell": {"a": 6.053, "b": 8.083, "c": 10.223, "beta": 106.52}, "sites": [["Cu", "2e", 0.1612, 0.25, 0.3117], ["Cu", "4f", 0.2122, 0.0118, 0.5012], ["In", "2e", 0.6998, 0.25, 0.905], ["Ti", "2e", 0.6481, 0.25, 0.2904], ["Te", "2e", 0.2855, 0.25, 0.0836], ["Te", "2e", 0.5375, 0.25, 0.527], ["Te", "4f", 0.1123, 0.0148, 0.7334]]}}, "values": {"formation_energy_eV_per_atom": -0.3, "energy_above_hull_meV_per_atom": 125, "cohesive_energy_eV_per_atom": 3.63, "band_gap_eV": 0.53, "gap_is_direct": false, "least_direct_gap_eV": 0.91, "density_g_per_cm3": 6.1, "volume_Å3_per_atom": 26.14, "magnetic_order": "none", "formation_energy_with_spin_orbit_eV_per_atom": -0.292, "band_gap_with_spin_orbit_eV": 0.51, "least_direct_gap_with_spin_orbit_eV": 0.9, "dimensions_of_bonding": 3, "is_polar": false, "nearest_neighbours_Å": {"Cu–Cu": 2.55, "Ti–Te": 2.57, "Cu–Te": 2.59, "In–Te": 3.43}, "neighbours": {"Cu1": "4 Te (3 at 2.64 and 1 at 2.65 Å), 2 Cu at 2.65 Å and 2 Ti at 2.99 and 3.03 Å", "Cu2": "2 Cu at 2.55 and 2.65 Å, 4 Te at 2.59 to 2.69 Å and 1 Ti at 2.94 Å [CuTe₄ tetrahedron, angles 99 to 121°]", "In": "11 Te at 3.43 to 4.12 Å and 1 Ti at 4.00 Å", "Ti": "4 Te (1 at 2.57, 2 at 2.62 and 1 at 2.67 Å) and 4 Cu (2 at 2.94, 1 at 2.99 and 1 at 3.03 Å) [TiTe₄ tetrahedron]", "Te1": "1 Ti at 2.57 Å, 1 Cu at 2.64 Å (Ti–Te–Cu 70°) and 4 In (1 at 3.43, 1 at 3.48 and 2 at 4.02 Å)", "Te2": "5 Cu (2 at 2.64, 1 at 2.65 and 2 at 2.69 Å), 1 Ti at 2.67 Å and 1 In at 3.73 Å", "Te3": "3 Cu (1 at 2.59, 1 at 2.60 and 1 at 2.64 Å), 1 Ti at 2.62 Å and 3 In (1 at 3.78 and 2 at 4.12 Å)"}, "lowest_mixture_of_other_formulas": [{"formula": "CuInTe2", "space_group": "I-42d", "share_of_atoms": 0.444, "formation_energy_eV_per_atom": -0.333, "structure_is_from": "the Materials Project"}, {"formula": "TiTe2", "space_group": "P-3m1", "share_of_atoms": 0.333, "formation_energy_eV_per_atom": -0.83, "structure_is_from": "the Materials Project"}, {"formula": "Cu", "share_of_atoms": 0.222}], "energy_above_that_mixture_meV_per_atom": 125}, "notes_on_the_results": {"notes": ["DFT reaches this structure both by itself and after a learned potential has taken the relaxation's first steps. No distortion of lower symmetry was looked for, except any that an order of spins or orbitals brings, so the crystal may be unstable against one.", "With a gap as narrow as this crystal's, r²SCAN+rVV10 can put the wrong valley lowest, as it does in Ge.", "Through its 4 Te, Cu1 shares a face with 1 In, edges with 2 Cu, 2 In and 2 Ti, and corners with 4 Cu (Cu–Te–Cu 97 to 107°) and 4 In. Through its 4 Te, Cu2 shares edges with 3 Cu, 2 In and 1 Ti, and corners with 6 Cu (Cu–Te–Cu 92 to 167°), 4 In and 2 Ti. Through its 11 Te, In shares faces with 1 Cu, 6 In and 1 Ti, edges with 6 Cu and 2 Ti, and corners with 12 Cu, 2 In and 4 Ti. Through its 4 Te, Ti shares a face with 1 In, edges with 4 Cu and 2 In, and corners with 4 Cu and 4 In.", "The formation energy is relative to fcc Cu, fcc In, ω-Ti (lower in r²SCAN+rVV10 than its usual form) and trigonal Te.", "No moments survive from a start with parallel spins.", "The band gap is indirect, from a point near k = (0.4, 0, 0.25) to a point near k = (0.01, 0, −0.34). The least direct gap lies at a point near k = (0.43, 0, −0.62). Here k is in the reciprocal axes of the conventional cell."], "on_the_method": {"known_error": "On compounds with a large volume per atom in our tests, it missed measured formation enthalpies by 0.06 eV per atom and volumes by 1.7% on average. Its competing phases and elements may have used any of our builds. Put on one zero, their energies agreed within 0.13 meV per atom in nine of ten, but about one magnetic run in fifty ended in another state."}}, "run_times": {"relaxation_and_ground_state": ["The learned potential PET-MAD, first guess at the structure, which DFT may not use (18 atoms): 11 s on 4 vCPUs (Intel Xeon).", "r²SCAN+rVV10 single point, 4 runs (18 atoms): from 9 s (24 k-points, spin-polarised) to 13 s (96 k-points) on 16 vCPUs (AMD EPYC), summing to 44 s.", "r²SCAN+rVV10 single point (18 atoms, 24 k-points): 24 s on 4 vCPUs (Intel Xeon).", "r²SCAN+rVV10 relaxation, 4 runs (18 atoms): from 10 s (24 k-points, 4 steps) to 24 s (40 k-points, 10 steps) on 16 vCPUs (AMD EPYC), summing to 60 s.", "r²SCAN+rVV10 single point with band energies, 4 runs (18 atoms, 54 k-points): from 11 s (bands at 43 k-points) to 21 s (bands at 30 k-points) on 16 vCPUs, summing to 63 s.", "r²SCAN+rVV10+SOC single point with band energies (18 atoms, 24 k-points, bands at 15 k-points): 80 s on 16 vCPUs (Intel Xeon).", "Together these used 68 vCPU-minutes."]}}